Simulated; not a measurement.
{"film": "amorphous In–Ga–Zn oxide (In:Ga:Zn = 2:1:2)", "defect": "one added H", "method": "Plane-wave PAW DFT in VASP 6.6.1, with the potentials In_d, Ga_d_GW, Zn, O and H, at 450 eV, in a periodic amorphous cell of about 72 metal atoms, made self-consistent at the one k-point (¼, ¼, ¼). Each run begins with a rough one in PBEsol, which in a charged cell gives a BRMIX warning, as it starts from neutral atoms. Every run is a single point at a structure that r²SCAN relaxed in our DFT code, in a cell that a learned potential had quenched. A defect's structure is a minimum from a search about one site. It needn't be the lowest there, nor its charge the stable one. The cell has one defect for about 100 O, and a uniform background cancels any charge. Its O are matched to the perfect film's by the least movement, which also names any vacant site, and a distance from the defect is from the nearest of that site and its H. r²SCAN and LAK are meta-GGAs, and HSE06 is a screened hybrid. A quadrupole coupling, as NMR sees it, is C_Q = eQV_zz/h, where V_zz is the largest principal value in size of the electric field gradient at the nucleus, with the atoms at rest and no spin. η is that tensor's asymmetry, from 0 to 1, and near 1 the sign of C_Q means little. Q is 2.85783 for ²H, −25.58 for ¹⁷O, 772 for ¹¹⁵In, 107 for ⁷¹Ga and 122 for ⁶⁷Zn, in mb (Pyykkö, Mol. Phys. 116, 1328, 2018), the last good to 8%. The cores are frozen, so their polarisation is left out. The atoms described are any H, any hydroxyl's O, the nearest metal to any H on metal and, where electrons are trapped, the nearby metal or pair of metals whose spheres gain most s electrons in r²SCAN. Beside an H, those must also match the metals that hold the electrons in our DFT code. If that leaves no O or no metal, the most changed one is added, which is that within 4 Å whose 1s level the defect moves most, up or down. In, Ga and Zn count as bonded to O within 2.65, 2.35 and 2.5 Å, and to H within 2.45, 2.2 and 2.25, and H to O within 1.3.", "film's_making": "The film is modelled by 7 cubic, periodic and stoichiometric cells of 161 atoms, with no surface and no hydrogen of their own. A learned potential cooled each from a melt, at 10 K/ps from 1,900 to 700 K, at no pressure. 1 more of this film's cells was dropped for beginning to crystallise. r²SCAN relaxed the cells to zero pressure, though a cube keeps a shear stress of about 1 GPa, and aged them: it put a vacancy (neutral, and +2) or a proton at each O, or a hydride beside each metal atom, relaxed, undid that and relaxed again, and kept any form that was over 0.04 eV lower with no O–O or metal–metal bond. A wider search can still find lower ones. A sputtered or ALD film isn't made so, and its structure may differ.", "known_errors": "Against PySCF's r²SCAN with all electrons in 11 small molecules, the gradients at In, Ga and Zn were on average 10 to 12% too small with the usual potentials, and 2 to 4% with semicore ones, which free the next s and p shells. With either they were about 4% too small at O, and 3% too large at H. In four cells of amorphous InGaZnO₄, semicore potentials raised In's by 10%, Ga's by 9% and Zn's by 4%. No value here is corrected for that. In five defects' cells with the usual potentials, a cutoff of 600 eV or four k-points moved an element's in r²SCAN by under 1% on average. No larger cell was tried, and no second code has repeated a film.", "lab_check": "Against seven measured couplings of Zn, Ga and O in crystalline oxides and hydroxides, r²SCAN's median miss was 20%, which misses our bar of 15%, LAK's 20% and HSE06's 18%. r²SCAN's were 20 to 26% too small at three Ga, 43% at the one Zn, and up to 17% too large at three O. With semicore potentials, which we tried afterwards, its median miss was 18%. We found none at In or H, or in a film.", "series": "Quadrupole couplings: added H atoms in amorphous In–Ga–Zn oxide (In:Ga:Zn = 2:1:2)", "cell": {"name": "cell 5, site 126", "atoms_with_no_defect": "In28 Ga14 Zn28 O91", "side_Å": 12.76, "film's_density_g/cm³": 6.03}, "charge": "−1", "hydrogen_is": "a hydroxyl", "atoms_within_4_Å_of_the_defect_or_described_below,_by_their_numbers_in_this_cell,_xyz_in_Å": "H 161: 0.00 0.00 0.00; O 73: 0.91 -0.32 -0.17; Zn 51: 1.53 -0.33 1.74; Zn 68: 0.49 -1.70 -1.62; In 20: -2.42 0.36 -0.12; Zn 60: 1.92 1.32 -0.88; O 97: 0.40 1.31 2.09; O 85: -0.93 -2.67 1.04; O 80: 0.74 2.47 -1.89; Ga 38: -2.31 -2.33 -0.19; O 79: -1.38 -2.30 -1.92; O 133: -2.23 2.24 -0.97; O 151: -1.93 -0.37 2.65; O 152: 1.37 -0.74 -3.00; Ga 31: -1.04 2.27 -2.37; O 140: -1.31 0.62 -3.17; Ga 35: -1.00 -1.95 2.72; Ga 32: -0.88 0.97 3.35; O 103: 0.79 -1.55 3.16; O 146: 2.64 2.56 0.50; O 142: 3.36 0.04 1.98; O 128: 3.67 0.51 -1.35; O 122: 1.26 -3.52 -1.26; O 121: 2.54 -2.80 1.25", "about_this_form": ["In r²SCAN this form's highest filled level lies over the conduction edge or within 0.3 eV of it, so in a larger cell the band may take its electrons.", "Its H is bonded as at charge +1, and metals nearby trap the two further electrons. Except in Ga-rich films with no In, such forms nearly always lie over their site's form at +1 in HSE06, even with the Fermi level at the conduction edge."], "nuclei": [{"nucleus": "²H of atom 161", "is": "a hydroxyl's H", "neighbours_(and_how_many_O_each_metal_has)": "nearest O at 0.980 and 2.50 Å; its O has Zn at 2.00 Å (4 O), Zn at 2.05 Å (4 O), Zn at 2.06 Å (4 O)", "C_Q_MHz": {"r²SCAN": 0.264, "LAK": 0.262, "HSE06": 0.265}, "η": {"r²SCAN": 0.02, "LAK": 0.02, "HSE06": 0.02}}, {"nucleus": "¹⁷O of atom 73", "is": "a hydroxyl's O", "neighbours_(and_how_many_O_each_metal_has)": "Zn at 2.00 Å (4 O), Zn at 2.05 Å (4 O), Zn at 2.06 Å (4 O); H at 0.980 Å", "from_the_defect_Å": 0.98, "in_the_perfect_film": "Zn at 1.95 Å (4 O), Zn at 2.00 Å (4 O), Zn at 2.05 Å (4 O), In at 2.22 Å (5 O)", "moved_from_there_Å": 0.28, "in_the_perfect_film_in_r²SCAN": {"C_Q_MHz": -1.38, "η": 0.59}, "C_Q_MHz": {"r²SCAN": -5.3, "LAK": -5.58, "HSE06": -5.25}, "η": {"r²SCAN": 0.29, "LAK": 0.24, "HSE06": 0.31}}, {"nucleus": "¹¹⁵In of atom 20", "is": "a metal with a share of the trapped electrons", "neighbours": "O at 2.06, 2.21 and 2.33 Å; nearest metal Ga at 2.70 Å", "from_the_defect_Å": 2.45, "in_the_perfect_film": "O at 2.05, 2.13, 2.22, 2.22 and 2.29 Å; nearest metal Ga at 3.05 Å", "moved_from_there_Å": 1.21, "s_electrons_gained_in_r²SCAN": 0.29, "in_the_perfect_film_in_r²SCAN": {"C_Q_MHz": 225, "η": 0.17}, "C_Q_MHz": {"r²SCAN": -381, "LAK": -392, "HSE06": -412}, "η": {"r²SCAN": 0.43, "LAK": 0.43, "HSE06": 0.42}}], "other_atoms_within_4_Å": {"columns": "the atom (and its neighbours), its distance from the defect in Å, C_Q in MHz in the perfect film in r²SCAN, the same here in r²SCAN, LAK and HSE06, and η here in r²SCAN", "rows": ["Zn 51 (4 O) 2.34 21.4 -14.6 -14.8 -15.2 0.81", "Zn 68 (4 O) 2.40 16.1 -16.8 -17.0 -17.4 0.13", "Zn 60 (4 O) 2.49 13.5 -17.1 -17.3 -17.7 0.94", "O 97 (InGaZn, was In2Ga) 2.50 4.85 4.53 4.18 4.74 0.45", "O 85 (InGa2) 3.01 5.03 5.33 4.98 5.60 0.38", "O 80 (GaZn2) 3.20 4.05 4.82 4.42 5.03 0.44", "Ga 38 (4 O, was 5 O) 3.29 -17.7 12.2 12.1 12.6 0.33", "O 79 (InGaZn, was In2GaZn) 3.30 -1.96 2.80 2.68 2.89 0.13", "O 133 (InGaZn) 3.30 5.57 4.34 3.83 4.57 0.22", "O 151 (Ga2Zn, was InGa2Zn) 3.30 1.27 5.11 4.86 5.38 0.23", "O 152 (In2Zn) 3.38 4.80 4.65 4.30 4.90 0.27", "Ga 31 (4 O) 3.45 -5.8 7.6 7.6 7.9 0.40", "O 140 (In2Ga) 3.48 4.86 5.26 4.88 5.53 0.43", "Ga 35 (4 O) 3.50 -14.7 -11.1 -11.2 -11.5 0.32", "Ga 32 (4 O) 3.60 -18.4 -8.2 -8.3 -8.6 0.94", "O 103 (In2GaZn) 3.61 3.57 3.31 3.20 3.37 0.58", "O 146 (InGaZn) 3.71 5.83 5.71 5.37 5.92 0.22", "O 142 (InZn2) 3.90 5.90 5.98 5.62 6.17 0.56", "O 128 (In2Zn2) 3.94 2.49 2.14 2.03 2.25 0.83", "O 122 (In2Zn2) 3.95 -1.90 -1.68 -1.62 -1.62 0.56", "O 121 (In2Zn, was In2Zn2) 3.98 2.45 3.95 3.73 4.16 0.64"]}, "run_times": ["r²SCAN ground state, with core levels and field gradients, in VASP, 2 runs (161 to 162 atoms): 564 to 889 s each on 16 vCPUs (AMD EPYC).", "LAK ground state, with core levels and field gradients, in VASP (162 atoms): 721 s on 16 vCPUs (AMD EPYC).", "HSE06 ground state, with core levels and field gradients, in VASP (162 atoms): 3,303 s on 16 vCPUs (AMD EPYC)."]}